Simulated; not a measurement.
{"formula": "GdB2C2", "space_group": "P4/mbm", "property": "Bader charges", "method": {"name": "r²SCAN, with Bader's analysis of the density", "program": "our DFT code", "known_error": "In our tests on over 100 crystals, our DFT code's and VASP's mean charges of an element differed by 0.01 e in the median, and by about 0.3 e at most, in perchlorates, where our DFT code's match a calculation with all the electrons."}, "notes": ["A Bader charge is not an oxidation state: in a salt it's usually smaller, and in an alloy it also counts how the atoms share the space.", "Our own script averages the atoms' charges, and gives any maximum of the density on a bond between two like atoms of a non-metal or metalloid to those atoms.", "Electrons between the atoms, as in an electride, count as an atom's unless the density has a maximum there.", "The remaining notes are on the crystal's structure and ground state.", "r²SCAN can choose the wrong magnetic order in a metal."], "values": {"mean_charges_e": {"Gd": 1.74, "B": 1.73, "C": -2.6}, "mean_basin_volumes_Å3": {"Gd": 15.5, "B": 3.6, "C": 14.8}}, "structure": {"cell": {"a": 5.348, "c": 3.659}, "sites": [["Gd", "2a", 0, 0, 0], ["B", "4h", 0.1369, 0.6369, 0.5], ["C", "4h", 0.3382, 0.8382, 0.5]], "relaxed_in": "r²SCAN", "starting_structure": "a calculated one from the Materials Project"}, "ground_state": {"method": "r²SCAN", "program": "our DFT code", "energy_above_hull_meV_per_atom": 0, "magnetic_order": "antiferromagnetic"}, "run_times": {"this_property": ["Our DFT code, r²SCAN single point with Bader charges (10 atoms, 882 k-points, spin-polarised): 29 s on 16 vCPUs (AMD EPYC)."]}}